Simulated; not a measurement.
{"title": "The residual resistivity of amorphous Mo80Al20", "composition, at.%": {"Mo": 80.0, "Al": 20.0}, "series": ["The residual resistivity of amorphous Mo–Al"], "method": "The Kubo–Greenwood formula, summed by our own script on the levels and velocities of plane-wave PAW DFT in VASP 6.6.1, in r²SCAN, PBEsol and LDA, all on structures that PBEsol relaxed at 400 eV on 2×2×2 k-points. Each method has one self-consistent run on each cell, on 8 other inequivalent k-points, at 400 eV, with a Gaussian smearing of 0.1 eV and the PBE PAW datasets Al and Mo. The runs have no spin, and no moments were tried. A periodic cell conducts perfectly by itself, so each one's conductivity, as a mean over directions, was summed with an added scattering rate η of 0.1 to 0.5 eV (a Lorentzian's half width), and fitted to 1/(ρ + aη) + cη. The result is the cells' mean ρ, and the extrapolation is our own. The atoms are at rest, so it leaves out phonons, as well as grain boundaries, surfaces, spin–orbit coupling and localisation beyond the cell.", "structures found by": "Three glasses of 140 atoms in a cube were quenched on the learned potential PET-MAD-XS, which has no spin, with every mass set to 40 u. Each random packing was held at 4200 K for 4 ps, cooled to 1260 K at a fixed volume, in 1 or 5 ps, and then further at zero pressure. The learned potential PET-MAD relaxed its atoms, and PBEsol then relaxed those and its volume. That is a far faster quench than any real one, and a deposited film may be less dense, differently ordered, partly crystalline or of several phases.", "our tests": "We haven't tested the size of the glass's cell, or the speed of its quench.", "lab check": "This method missed its lab check on glasses. r²SCAN (or PBEsol, for one with moments) was off by a factor of 1.5 on average, where our limit for passing is 1.35, against the measured resistivities of 14 amorphous alloys of transition metals with Si, Al or N. It was too low for 12 of them, and sevenfold too low for the richest in Si. It also put two of Ti with Si in the wrong order, among three pairs that differ only in composition. All were of two elements, only one had N, and none had Cu, Ru, Rh, Ir, B, C, O or two transition metals.", "doubts": ["Some of these results are doubtful; see the notes after them."], "results": {"r²SCAN": {"the residual resistivity, in µΩ·cm": 130, "the same from each cell alone, µΩ·cm": [124, 128, 138], "the same from η of 0.2 to 0.6 eV, µΩ·cm": 128, "states at the Fermi level, per eV and atom": 0.68}, "PBEsol": {"the residual resistivity, in µΩ·cm": 123, "the same from each cell alone, µΩ·cm": [118, 121, 130], "the same from η of 0.2 to 0.6 eV, µΩ·cm": 122, "states at the Fermi level, per eV and atom": 0.75}, "LDA": {"the residual resistivity, in µΩ·cm": 121, "the same from each cell alone, µΩ·cm": [116, 120, 128], "the same from η of 0.2 to 0.6 eV, µΩ·cm": 120, "states at the Fermi level, per eV and atom": 0.75}}, "the methods' range, as % of their mean": 7, "the relaxed cells, in PBEsol": {"density, g/cm³": 8.81, "shortest and typical distance from an atom of the first element to the nearest of the second, Å": {"Al–Al": [2.41, 2.66], "Al–Mo": [2.45, 2.59], "Mo–Mo": [2.37, 2.54]}}, "the first cell": {"vectors, Å": [[12.944, 0.0, 0.0], [0.0, 12.944, 0.0], [0.0, 0.0, 12.944]], "atoms, Å": [["Al", 9.66, 4.18, 1.76], ["Al", 5.07, 8.97, 4.04], ["Al", 4.36, 0.36, 0.01], ["Al", 2.84, 7.87, 8.11], ["Al", 10.99, 4.82, 8.11], ["Al", 7.49, 0.44, 3.85], ["Al", 4.63, 4.58, 5.46], ["Al", 1.08, 1.66, 2.49], ["Al", 1.28, 12.3, 9.1], ["Al", 2.79, 2.48, 6.41], ["Al", 9.99, 9.31, 2.53], ["Al", 2.1, 5.5, 9.31], ["Al", 2.52, 0.96, 11.2], ["Al", 6.48, 9.23, 6.25], ["Al", 12.15, 3.2, 2.1], ["Al", 9.88, 1.66, 2.82], ["Al", 3.91, 8.37, 1.86], ["Al", 0.6, 3.31, 4.76], ["Al", 1.2, 8.51, 10.16], ["Al", 1.12, 5.98, 4.08], ["Al", 11.08, 3.54, 12.51], ["Al", 5.46, 11.86, 2.45], ["Al", 6.25, 11.52, 12.43], ["Al", 7.4, 5.29, 1.18], ["Al", 12.47, 10.39, 10.86], ["Al", 2.88, 8.49, 12.62], ["Al", 3.28, 2.69, 3.75], ["Al", 7.59, 8.69, 3.45], ["Mo", 9.24, 5.46, 5.83], ["Mo", 11.19, 10.81, 4.4], ["Mo", 3.11, 10.41, 9.05], ["Mo", 7.43, 8.94, 11.4], ["Mo", 7.58, 4.62, 3.84], ["Mo", 9.37, 7.37, 10.49], ["Mo", 11.92, 1.04, 4.32], ["Mo", 11.39, 8.76, 9.18], ["Mo", 8.81, 2.46, 5.12], ["Mo", 1.3, 7.72, 6.03], ["Mo", 11.17, 2.19, 8.65], ["Mo", 1.75, 10.07, 1.78], ["Mo", 5.32, 2.41, 7.61], ["Mo", 11.96, 5.71, 2.63], ["Mo", 4.37, 7.25, 6.12], ["Mo", 8.62, 11.11, 5.0], ["Mo", 5.5, 3.85, 12.84], ["Mo", 8.36, 3.6, 12.44], ["Mo", 6.72, 3.78, 9.78], ["Mo", 0.29, 11.98, 3.02], ["Mo", 0.18, 12.78, 11.58], ["Mo", 6.24, 9.44, 1.11], ["Mo", 1.12, 10.31, 4.94], ["Mo", 1.79, 4.29, 2.03], ["Mo", 8.71, 2.14, 10.35], ["Mo", 3.18, 2.54, 0.85], ["Mo", 7.08, 6.88, 7.21], ["Mo", 2.35, 5.35, 6.64], ["Mo", 11.26, 2.91, 6.25], ["Mo", 5.34, 1.62, 2.24], ["Mo", 12.63, 11.91, 6.34], ["Mo", 2.08, 10.87, 11.66], ["Mo", 7.84, 11.19, 7.46], ["Mo", 11.03, 7.35, 4.39], ["Mo", 6.57, 6.71, 4.8], ["Mo", 3.88, 10.82, 0.62], ["Mo", 7.54, 0.16, 1.2], ["Mo", 1.57, 12.74, 0.62], ["Mo", 6.24, 7.11, 9.8], ["Mo", 4.69, 2.26, 10.63], ["Mo", 7.52, 2.69, 2.1], ["Mo", 5.49, 9.38, 8.73], ["Mo", 6.56, 0.8, 9.14], ["Mo", 7.41, 5.8, 11.5], ["Mo", 11.07, 1.45, 10.96], ["Mo", 9.05, 8.55, 5.62], ["Mo", 8.42, 5.59, 8.71], ["Mo", 8.3, 7.82, 0.71], ["Mo", 5.97, 6.92, 2.34], ["Mo", 3.68, 9.75, 6.33], ["Mo", 10.24, 12.06, 2.19], ["Mo", 12.24, 5.61, 5.96], ["Mo", 11.93, 10.63, 0.99], ["Mo", 6.04, 2.6, 4.6], ["Mo", 0.54, 3.86, 7.66], ["Mo", 10.47, 8.96, 12.19], ["Mo", 2.47, 8.4, 4.01], ["Mo", 12.9, 5.26, 0.23], ["Mo", 9.89, 4.52, 10.38], ["Mo", 8.3, 8.8, 8.54], ["Mo", 11.61, 12.29, 8.98], ["Mo", 5.02, 4.35, 2.59], ["Mo", 5.55, 7.17, 12.67], ["Mo", 9.09, 6.58, 2.96], ["Mo", 4.58, 0.59, 5.23], ["Mo", 4.49, 12.09, 10.47], ["Mo", 1.73, 0.54, 4.78], ["Mo", 9.43, 1.4, 0.21], ["Mo", 4.6, 5.57, 8.13], ["Mo", 3.65, 6.24, 3.54], ["Mo", 0.53, 2.43, 12.73], ["Mo", 8.77, 2.83, 7.75], ["Mo", 4.48, 5.0, 10.71], ["Mo", 4.91, 9.55, 11.29], ["Mo", 2.35, 3.78, 11.68], ["Mo", 0.76, 9.84, 7.88], ["Mo", 3.61, 5.74, 0.63], ["Mo", 9.24, 0.03, 8.73], ["Mo", 2.5, 11.94, 6.65], ["Mo", 7.34, 0.76, 6.47], ["Mo", 5.87, 11.47, 5.07], ["Mo", 1.62, 6.34, 11.75], ["Mo", 0.06, 6.81, 8.22], ["Mo", 10.59, 4.05, 4.11], ["Mo", 11.95, 6.66, 10.93], ["Mo", 10.21, 0.28, 6.36], ["Mo", 6.57, 1.63, 12.22], ["Mo", 10.72, 11.96, 12.1], ["Mo", 10.26, 7.25, 7.47], ["Mo", 7.89, 11.04, 2.59], ["Mo", 3.54, 0.68, 8.42], ["Mo", 3.35, 11.05, 3.86], ["Mo", 7.01, 11.14, 9.9], ["Mo", 9.92, 5.99, 12.86], ["Mo", 0.37, 1.24, 7.04], ["Mo", 2.8, 3.06, 9.03], ["Mo", 9.64, 10.43, 10.14], ["Mo", 11.88, 0.76, 1.03], ["Mo", 3.74, 7.42, 10.47], ["Mo", 0.33, 8.59, 12.75], ["Mo", 0.58, 1.87, 9.79], ["Mo", 12.04, 8.88, 6.22], ["Mo", 12.76, 8.81, 3.06], ["Mo", 10.41, 10.44, 7.32], ["Mo", 5.3, 11.85, 7.57], ["Mo", 12.72, 4.25, 10.31], ["Mo", 6.95, 4.18, 6.69], ["Mo", 3.2, 0.16, 2.49], ["Mo", 8.77, 10.67, 0.16], ["Mo", 8.38, 12.77, 11.35], ["Mo", 11.39, 7.58, 1.19], ["Mo", 1.51, 7.1, 1.63]]}, "notes_on_the_results": {"doubts": ["A glass began to crystallise in its first quench, and was cooled again faster.", "A glass has some crystalline order, by its bonds' orientations or its Bragg peaks.", "A relaxation stopped early, with forces of up to 0.21 eV/Å and pressures of up to 0.3 GPa."]}, "run_times": ["melting and quenching, on the learned potential PET-MAD-XS, 3 runs (140 atoms): 661 to 1,787 s each on 4 vCPUs (AMD EPYC, Intel Xeon).", "relaxations with the learned potential PET-MAD, and not DFT, 3 runs (140 atoms): 24 to 81 s each on 4 vCPUs (AMD EPYC, Intel Xeon).", "PBEsol relaxation, in VASP, 10 runs (140 atoms): 156 to 2,462 s each on 32 vCPUs (AMD EPYC, Intel Xeon).", "r²SCAN single point with optical matrix elements, in VASP, 3 runs (140 atoms): 1,019 to 1,512 s each on 32 vCPUs (AMD EPYC).", "PBEsol single point with optical matrix elements, in VASP, 3 runs (140 atoms): 653 to 1,010 s each on 32 vCPUs (AMD EPYC).", "LDA single point with optical matrix elements, in VASP, 3 runs (140 atoms): 539 to 875 s each on 32 vCPUs (AMD EPYC, Intel Xeon)."]}